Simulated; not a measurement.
{"property": "energy of a planar fault", "host": "InP", "host_structure": "zinc-blende", "fault": "intrinsic stacking fault on (1 1 1)", "condition": "+3% of normal strain", "series": ["The intrinsic stacking fault on (1 1 1) in zinc-blende InP, by normal strain"], "definition": "The energy is the excess over the perfect crystal, for each unit of the fault's area. The strain lies along the normal, with the plane's lattice held. Every functional's energy is at r²SCAN's constant normal stress, and counts the work done against that, which is most of the strain's effect, so their agreement on it says little.", "method": "r²SCAN, with plane waves and PAW, in a periodic cell of 28 atoms with no vacuum, and one fault in its 49 Å. The stacking defines the structure, so none was searched for. The atoms and the cell relaxed along the normal, keeping the threefold symmetry. The plane waves faded out smoothly about a cutoff of 360 eV, with Gaussian smearing of 0.01 eV, and energies are taken to zero width. It was relaxed on 7×7×1 k-points, and its energy is on 11×11×1. The DFT code's search for lower electronic states ran on each final structure, and included magnetic ones. HSE06, PBEsol and LDA repeated it as single points on r²SCAN's structures, at 300, 300 and 300 eV. The structures were scaled by 0.995 for PBEsol and 0.987 for LDA, which brings the pure host to that functional's own volume. HSE06 took the coarser mesh, and its energies add r²SCAN's change from that to the finer one. TASK gave band edges alone. There is no spin–orbit coupling, and no vibration or temperature. Neighbours are listed out to 3.12 Å, or to 1.22 times the nearest one's distance if that is more.", "known_errors": "Against measured intrinsic, I2 and single Shockley faults in 20 semiconductors, the median error was 10% (6 mJ/m²) in r²SCAN, 11% in HSE06, 18% in PBEsol and 29% in LDA. r²SCAN missed by a factor of 1.7 to 4.6 in ZnO, where it was low, and in GaN, InN, BeO, ZnS and ZnSe, where it was high. Other stackings' energies weren't checked. Cells half as long again moved 14 faults' energies by 1.2 mJ/m² (0.5%) on average, and at most by 9 (2.5%). The effect of strain or of carriers hasn't been checked against measurements.", "fault_energy_mJ_per_m2": {"r2SCAN": 14.9, "HSE06": 13.2, "PBEsol": 15.8, "LDA": 18.3}, "agreement": "The methods agree on the sign. They span 5.1, or 33% of their mean size.", "band_edges": {"about": "These are one-electron levels of the repeated cell, with no exciton. Each shift is from the perfect crystal's edge, aligned by the atoms' potentials midway between faults, and a narrowing over the gap means that the bands overlap. r²SCAN looked for the edges at the crystal's valleys and along lines of the plane's zone, and the other functionals took its best k-points, which are in the cell's first two reciprocal vectors. A share is a level's within 4 Å of a fault's middle, where 21% of the atoms lie. A level that the fault binds weakly or repels depends on the faults' spacing, and on the field that their steps of potential leave between them. A shift away from the gap comes from the repetition, and a lone fault has none. Against 12 measured falls of an exciton's energy at stacking faults, HSE06's narrowing had a median error of 23% (0.03 eV). It was within 15% for six of seven faults in 4H-SiC and 78% too large for the (4,1) fault, and 31 to 52% too small in GaN, ZnO and GaAs. Other boundaries' levels weren't checked. Cells half as long again moved five narrowings by 0.02 eV (14%) on average, and more than doubled 3C-SiC's, which is polar.", "HSE06": {"perfect_gap_eV": 1.087, "narrowing_eV": -0.002, "last_filled_level": {"shift_eV": 0.008, "share_near_a_fault": 0.33, "k_in_the_plane": [0.0, 0.0]}, "first_empty_level": {"shift_eV": 0.01, "share_near_a_fault": 0.19, "k_in_the_plane": [0.0, 0.0]}}, "r2SCAN": {"perfect_gap_eV": 0.775, "narrowing_eV": -0.003, "last_filled_level": {"shift_eV": 0.007, "share_near_a_fault": 0.33, "k_in_the_plane": [0.0, 0.0]}, "first_empty_level": {"shift_eV": 0.01, "share_near_a_fault": 0.19, "k_in_the_plane": [0.0, 0.0]}}, "TASK": {"perfect_gap_eV": 1.528, "narrowing_eV": -0.004, "last_filled_level": {"shift_eV": 0.006, "share_near_a_fault": 0.3, "k_in_the_plane": [0.0, 0.0]}, "first_empty_level": {"shift_eV": 0.01, "share_near_a_fault": 0.19, "k_in_the_plane": [0.0, 0.0]}}, "agreement_on_the_narrowing": "Every method is within 0.01 of zero."}, "rise_in_an_electron's_potential_energy_across_the_fault_towards_the_cation_face_eV": {"r2SCAN": 0.023, "HSE06": 0.03, "PBEsol": 0.016, "LDA": 0.011}, "at_the_fault_r2SCAN": {"energy_for_each_cell_of_the_plane_meV": 14.0, "area_of_that_cell_ang2": 15.11, "on_the_coarser_mesh_mJ_per_m2": 14.5, "expansion_along_the_normal_ang": 0.01, "layers_by_cubic_or_hexagonal_stacking": "cccccchhcccccc", "nearest_inequivalent_atoms": [{"element": "P", "height_ang": -3.98, "stacking": "cubic", "neighbours_ang": "3 In at 2.577, 1 In at 2.604", "bader_charge_e": -0.98}, {"element": "In", "height_ang": -3.07, "stacking": "hexagonal", "neighbours_ang": "3 P at 2.577, 1 P at 2.611", "bader_charge_e": 0.98}, {"element": "P", "height_ang": -0.45, "stacking": "hexagonal", "neighbours_ang": "3 In at 2.577, 1 In at 2.611", "bader_charge_e": -0.98}, {"element": "In", "height_ang": 0.45, "stacking": "hexagonal", "neighbours_ang": "3 P at 2.577, 1 P at 2.611", "bader_charge_e": 0.98}, {"element": "P", "height_ang": 3.07, "stacking": "hexagonal", "neighbours_ang": "3 In at 2.576, 1 In at 2.611", "bader_charge_e": -0.98}, {"element": "In", "height_ang": 3.97, "stacking": "cubic", "neighbours_ang": "3 P at 2.576, 1 P at 2.604", "bader_charge_e": 0.98}]}, "perfect_crystal_r2SCAN": {"space_group": "F-43m (216)", "unstrained_cell_to_which_the_indices_refer": {"a_ang": 5.907, "b_ang": 5.907, "c_ang": 5.907, "alpha": 90.0, "beta": 90.0, "gamma": 90.0}, "bulk_modulus_at_fixed_shape_and_sites_GPa": 68, "unstrained_gap_eV": 1.03, "stress_xx_yy_zz_GPa_tension_positive": [1.0, 1.0, 3.7], "atoms": [{"element": "P", "neighbours_ang": "3 In at 2.577, 1 In at 2.605", "bader_charge_e": -0.97}, {"element": "In", "neighbours_ang": "3 P at 2.577, 1 P at 2.605", "bader_charge_e": 0.97}]}, "structure_r2SCAN": {"space_group": "P3m1 (156)", "cell_ang": [[4.177, 0.0, 0.0], [2.088, 3.617, 0.0], [0.0, 0.0, 49.188]], "atoms_ang": ["In 0.000 0.000 -0.006", "P 0.000 0.000 2.599", "In 4.177 2.411 3.507", "P 4.177 2.411 6.112", "In 2.088 1.206 7.019", "P 2.088 1.206 9.625", "In 0.000 0.000 10.532", "P 0.000 0.000 13.137", "In 4.177 2.411 14.045", "P 4.177 2.411 16.650", "In 2.088 1.206 17.557", "P 2.088 1.206 20.161", "In 0.000 0.000 21.071", "P 0.000 0.000 23.682", "In 2.088 1.206 24.591", "P 2.088 1.206 27.201", "In 0.000 0.000 28.108", "P 0.000 0.000 30.712", "In 4.177 2.411 31.619", "P 4.177 2.411 34.224", "In 2.088 1.206 35.132", "P 2.088 1.206 37.737", "In 0.000 0.000 38.644", "P 0.000 0.000 41.249", "In 4.177 2.411 42.157", "P 4.177 2.411 44.762", "In 2.088 1.206 45.669", "P 2.088 1.206 48.274"]}, "run_times": ["r²SCAN relaxation of the perfect crystal, in the DFT code (2 atoms): 7 s on 8 vCPUs (AMD EPYC).", "r²SCAN relaxation of a fault, with single points of it and of the perfect crystal, in the DFT code (28 atoms): 361 s on 16 vCPUs (Intel Xeon).", "HSE06 single points on r²SCAN's structures, in the DFT code (28 atoms): 237 s on 16 vCPUs (AMD EPYC).", "PBEsol search for the perfect crystal's volume, in the DFT code (2 atoms): 4 s on 8 vCPUs (AMD EPYC).", "PBEsol single points on r²SCAN's structures, in the DFT code (28 atoms): 75 s on 16 vCPUs (Intel Xeon).", "LDA search for the perfect crystal's volume, in the DFT code (2 atoms): 4 s on 8 vCPUs (AMD EPYC).", "LDA single points on r²SCAN's structures, in the DFT code (28 atoms): 59 s on 16 vCPUs (AMD EPYC).", "TASK single points on r²SCAN's structures, in the DFT code (28 atoms): 217 s on 16 vCPUs (Intel Xeon)."]}